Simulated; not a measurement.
{"formula": "Ba6SnNb4O18", "space_group": "R-3m", "property": "electronic permittivity and Born charges", "method": {"name": "HSE06 perturbation theory, with the ions held, on the structure from r²SCAN", "program": "dft", "known_error": "In our tests of HSE06 on 19 crystals without moments, the electronic permittivity was typically 2% from the measured one, and at worst 35% too low."}, "notes": ["The indices and the reflectance, at normal incidence, hold well below the gap and above the vibrations, and the polarisability is by Clausius and Mossotti's relation. A single permittivity is a mean over directions, and the single index and the reflectance follow from the mean electronic permittivity. The principal indices are listed lowest first, and the birefringence is their spread.", "Tensors have x along a and y in the plane of a and b, and a Born tensor is that of the atom at its site's listed position, with a row for each direction of the field. An element's sites are numbered in the structure's order.", "The structure's stability wasn't tested in HSE06.", "The values leave out spin–orbit coupling.", "The remaining notes are on the crystal's structure and ground state.", "In a wide-gap oxide of Ti, V, Nb, Ta, Mo or W, the gap in r²SCAN is typically 0 to 15% below the measured edge of absorption, by our tests."], "values": {"electronic_permittivity": 4.28, "refractive_index": 2.07, "principal_refractive_indices": [2.003, 2.1, 2.1], "birefringence": 0.097, "reflectance_below_the_gap": 0.121, "electronic_polarisability_Å3_per_formula_unit": 51.9, "electronic_permittivity_tensor": [[4.41, 0, 0], [0, 4.41, 0], [0, 0, 4.01]], "born_charges_e": [{"site": "Ba1", "mean": 2.77, "tensor": [[2.96, 0, 0], [0, 2.96, 0], [0, 0, 2.38]]}, {"site": "Ba2", "mean": 3.09, "tensor": [[2.9, 0, 0], [0, 2.9, 0], [0, 0, 3.49]]}, {"site": "Ba3", "mean": 2.67, "tensor": [[2.78, 0, 0], [0, 2.78, 0], [0, 0, 2.47]]}, {"site": "Sn", "mean": 4.99, "tensor": [[5.16, 0, 0], [0, 5.16, 0], [0, 0, 4.65]]}, {"site": "Nb1", "mean": 6.77, "tensor": [[7.14, 0, 0], [0, 7.14, 0], [0, 0, 6.02]]}, {"site": "Nb2", "mean": 5.83, "tensor": [[6.37, 0, 0], [0, 6.37, 0], [0, 0, 4.76]]}, {"site": "O1", "mean": -2.68, "tensor": [[-3.12, 0.64, 0.96], [0.64, -2.38, -0.56], [0.92, -0.53, -2.55]]}, {"site": "O2", "mean": -2.78, "tensor": [[-3.52, 1.02, 1.36], [1.02, -2.34, -0.79], [1.13, -0.65, -2.47]]}, {"site": "O3", "mean": -2.42, "tensor": [[-3.02, 0.78, 0.64], [0.78, -2.11, -0.37], [0.68, -0.39, -2.13]]}]}, "structure": {"cell": {"a": 5.816, "c": 42.607}, "sites": [["Ba", "6c", 0, 0, 0.086], ["Ba", "6c", 0, 0, 0.1864], ["Ba", "6c", 0, 0, 0.3614], ["Sn", "3a", 0, 0, 0], ["Nb", "6c", 0, 0, 0.2762], ["Nb", "6c", 0, 0, 0.4492], ["O", "18h", 0.1635, 0.8365, 0.6944], ["O", "18h", 0.1636, 0.8364, 0.2521], ["O", "18h", 0.1634, 0.8366, 0.5313]], "relaxed_in": "r²SCAN", "starting_structure": "a calculated one from the Materials Cloud three-dimensional crystals database, as copied in the data set Massive Atomic Diversity"}, "ground_state": {"method": "r²SCAN", "program": "dft", "energy_above_hull_meV_per_atom": 0, "magnetic_order": "none"}, "run_times": {"this_property": ["HSE06 single point (29 atoms, 16 k-points): 21 s on 16 vCPUs (AMD EPYC).", "HSE06 DFPT permittivity and Born charges with their ground state (29 atoms, 16 k-points): 10 min on 32 vCPUs (AMD EPYC).", "Together these used 5.6 vCPU-hours."]}}